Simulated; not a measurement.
{"formula": "Hf2Pd2AlSb", "space_group": "I-42d", "property": "point defect", "of": {"defect": "C on Sb's site"}, "method": {"name": "DD-RSH-CAM supercell at one k-point, with the atoms held where r²SCAN left them after a search in PBEsol, and corrected for its size", "program": "VASP 6.6.1, with our DFT code for the band gap and the permittivities, and pydefect 0.10.1 for the correction", "known_error": "Four deep acceptors' levels were 0.4 to 1.2 eV deeper than measured."}, "notes": ["Charges from +1 to −1 were calculated, in a supercell of 60 atoms whose images lie 11.7 Å apart. There, at one mean-value k-point, away from Γ, VASP relaxed nine defect structures with PBEsol, and then, with r²SCAN, the best at each charge that the defect held. A relaxation stops, often at its first step in the second functional, once it is predicted to gain under 4 meV more in the first or 8 meV in the second, and that gain is counted. One that runs out of steps may have up to 50 meV left. The size correction (after Kumagai and Oba) uses a static permittivity of 22 to 23 by axis.", "This method can miss carriers that trap themselves on low-spin Co in its oxides, so it may miss one on Pd here, and a shallow level may in truth be deep.", "Only the nearest neighbours are listed, so longer bonds may be left out.", "A shallow level's depth isn't the hybrid's own, since the model takes its mass and permittivity from the study in r²SCAN.", "The remaining notes are on the crystal's structure and ground state.", "In an intermetallic compound, boride, carbide or silicide of a transition metal, the gap in r²SCAN can be too wide as well as too narrow."], "caution": "Some of these results are doubtful; see the notes after them.", "structure": {"cell": {"a": 6.245, "c": 12.492}, "sites": [["Hf", "8c", 0, 0, 0.2449], ["Pd", "8d", 0.2425, 0.25, 0.125], ["Al", "4a", 0, 0, 0], ["Sb", "4b", 0, 0, 0.5]], "relaxed_in": "r²SCAN", "starting_structure": "a calculated one from the Open Quantum Materials Database"}, "values": {"host_band_gap_eV": 0.51, "stable_charges": [0, -1], "transition_levels": [{"charges": "0/-1", "above_valence_band_eV": 0.05, "below_conduction_band_eV": 0.46, "kind": "shallow acceptor"}]}, "ground_state": {"method": "r²SCAN", "program": "our DFT code", "energy_above_hull_meV_per_atom": 0, "magnetic_order": "none"}, "notes_on_the_results": {"notes": ["VASP then ran DD-RSH-CAM on two of the defect's structures and on the perfect cell, with the atoms held. Those are the states that were stable in r²SCAN or might become so, and the hybrid hasn't tested any other charge. The valence-band top is the perfect cell's highest level, moved by r²SCAN's step from its k-point to the true top, and the gap of 0.5 eV is DD-RSH-CAM's by our DFT code. These values leave out spin–orbit coupling, which narrows the ground state's gap by 0.02 eV. DD-RSH-CAM's share of exact exchange falls from 100% at short range to 6% at long range, which is the inverse of the crystal's electronic permittivity, and is half way between at 0.4 Å. Where a band edge is made of d levels whose shell isn't full, DD-RSH-CAM's gap can be far too wide: by 1 to 3 eV in the monoxides from MnO to NiO (Liu et al., 2020, J. Phys.: Condens. Matter 32, 015502). In our tests it is 0.7 eV too wide in TiO₂, whose shell is empty, and in LiCoO₂, whose cobalt has no moment, it is 6.5 eV where HSE06 gives 4.2.", "As the Fermi level rises through the gap, the defect's charge goes from 0 to −1. (0/−1) is shallow: no deeper state of its hole was found, and a hydrogen-like model with a calculated band mass of 1.7 free-electron masses binds it by roughly 0.047 eV. No positive state was found to be stable in the gap.", "Counting from the valence-band top, the study from r²SCAN's energies, in HSE06's gap of 0.7 eV, has (0/−1) shallow, about 0.047 eV from the valence-band top by a hydrogen-like model.", "At a charge of −1, it has 3 Hf at 2.27 to 2.44 Å and 3 Pd at 2.58 to 2.75 Å, where Sb had 4 Pd at 2.73 Å and 6 Hf at 3.12 to 3.19 Å (of which 3 Hf are now 3.80 to 4.01 Å away and 1 Pd is now 3.80 Å away), and lies 1.1 Å off the site.", "In DD-RSH-CAM some of the charge is in a band at a charge of 0, so that state is left out.", "These further numbers aren't settled. A state at a charge of 0 isn't counted, since some of the charge is in a band. If it is counted, then by DD-RSH-CAM's own states, at 0 and −1, (0/−1) lies 0.16 eV above the valence-band top. The energy of so spread a hole depends on the cell. At its one k-point, the perfect crystal's highest filled level lies 0.16 eV below the valence-band top, and the hole gains up to 0.10 eV by exchange with itself."]}, "run_times": {"this_property": ["Our DFT code, r²SCAN DFPT permittivity and Born charges with their ground state (12 atoms, 147 k-points, further k-points of its own for the field's response): 44 s on 16 vCPUs (AMD EPYC).", "Our DFT code, RPA@r²SCAN dielectric matrix at one q-point with its ground state (12 atoms, 4 k-points, 1,016 empty bands, 150 eV screening cutoff): 78 s on 16 vCPUs (Intel Xeon).", "Our DFT code, DD-RSH-CAM single point (12 atoms, 75 k-points): 97 s on 16 vCPUs (Intel Xeon).", "Our DFT code, DD-RSH-CAM's screened stand-in single point with band energies (12 atoms, 75 k-points, bands at 5 k-points): 2.8 min on 16 vCPUs (Intel Xeon).", "Our DFT code, r²SCAN single point (12 atoms, 36 k-points): 18 s on 4 vCPUs (Intel Xeon).", "Our DFT code, HSE06 single point with band energies (12 atoms, 75 k-points, bands at 5 k-points): 4.8 min on 16 vCPUs (Intel Xeon).", "Our DFT code, r²SCAN single point with band energies (12 atoms, 75 k-points, bands at 4 k-points): 27 s on 4 vCPUs (Intel Xeon).", "Our DFT code, r²SCAN DFPT Γ-point phonons, permittivity and Born charges with their ground state (12 atoms, 147 k-points, further k-points of its own for the field's response): 4.9 min on 16 vCPUs (Intel Xeon).", "pydefect, finite-size charge corrections, 8 runs: 2 s each on 4 vCPUs (Intel Xeon), summing to 16 s.", "Its runs, timed or not, include those on the perfect crystal, and the semilocal search for the defect's structures."]}}